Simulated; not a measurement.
{"formula": "RbMgAcBr6", "space_group": "P-31c", "property": "orbital make-up of the electronic states", "method": {"name": "r²SCAN+rVV10, with Löwdin's projections of the states", "program": "our DFT code", "known_error": "In our tests on 61 crystals, our DFT code and VASP agreed within 0.05 eV on a centre and 1 point on a share nine times in ten, but another choice of orbitals often changes a share by 10 to 60% of itself, and typically moves a centre by 0.1 eV, or by 0.3 for an early metal's d and 0.7 for a metal's p."}, "notes": ["Our DFT code projects the states on free atoms' orbitals, made orthogonal by Löwdin's method, and our own script averages over energy, so counts and shares are approximate.", "A shell's centre is the mean energy of the middle 80% of its filled states, over all its element's atoms, and its marks are the means around their 10% and 90% points. Its count includes its share of the bonds, so a formally empty shell has one too.", "Energies are from the valence-band top, and states are counted down to −12 eV, or −17 for Rb 4p, Ac 6d and Br 4p. A shell may have gaps between its marks, so its centre is a mean and needn't be a level. Weight in a distant band can pull a mark far out, and the centre too.", "The shares of the highest filled and the lowest empty state are means over any states that are degenerate with them. Those within 0.3 eV can differ, since a flatter band nearby can outweigh that state.", "The d shell of Ac is wide enough to take in part of the neighbours' states, so its weight in the filled states can be too high.", "The f shell of Ac is empty in the free atom, so its count is mixed in from other states, and its weight in the filled states depends much on the projection.", "These states are calculated without spin–orbit coupling, which would split Br 4p and Rb 4p.", "The remaining notes are on the crystal's structure and ground state.", "The gap of a halide in r²SCAN+rVV10 is typically 25 to 35% too narrow, by our tests.", "With spin–orbit coupling a gap in r²SCAN+rVV10 is usually too narrow, so it needn't be nearer the real one than the gap without."], "caution": "Some of these results are doubtful; see the notes after them.", "values": {"filled_shells": {"Rb 4p": {"electrons_per_atom": 6.0, "centre_eV": -8.69, "lower_mark_eV": -8.7, "upper_mark_eV": -8.7}, "Ac 6d": {"electrons_per_atom": 1.6, "centre_eV": null, "lower_mark_eV": null, "upper_mark_eV": -0.5}, "Ac 5f": {"electrons_per_atom": 0.4, "centre_eV": -0.71, "lower_mark_eV": -2.1, "upper_mark_eV": -0.1}, "Br 4p": {"electrons_per_atom": 5.5, "centre_eV": -0.9, "lower_mark_eV": -2.1, "upper_mark_eV": -0.1}}, "shares_within_0.3_eV_of_the_valence_band_top_percent": {"Br 4p": 96, "Ac 5f": 2, "Ac 6d": 1, "the rest": 1}, "shares_within_0.3_eV_of_the_conduction_band_bottom_percent": {"Ac 6d": 46, "Br 4p": 3, "Ac 5f": 1, "the rest": 50}, "shares_of_the_highest_filled_state_percent": {"Br 4p": 97, "Ac 5f": 2, "the rest": 1}, "shares_of_the_lowest_empty_state_percent": {"Ac 6d": 17, "Ac 5f": 1, "Br 4p": 1, "the rest": 81}}, "structure": {"cell": {"a": 7.487, "c": 13.981}, "sites": [["Rb", "2b", 0, 0, 0], ["Mg", "2c", "1/3", "2/3", 0.25], ["Ac", "2d", "2/3", "1/3", 0.25], ["Br", "12i", 0.0352, 0.3883, 0.1352]], "relaxed_in": "r²SCAN+rVV10", "starting_structure": "a calculated one from the Alexandria database"}, "ground_state": {"method": "r²SCAN+rVV10", "program": "our DFT code", "energy_above_hull_meV_per_atom": 93, "magnetic_order": "none"}, "notes_on_the_results": {"notes": ["Part of Ac 6d lies far down, among the s bands, which pull its lower mark down to −13.1 eV, and can pull its centre too, which comes out at −3.19 eV, so neither is given as a value.", "The highest energy at which Rb 4p holds most of the states is −8.65 eV, and the next band begins 5.80 eV above that.", "The rest of the states lies in shells that aren't named, such as most elements' outer s, or in no orbital, as between the atoms. At the conduction-band bottom it is so large that the named shells are a poor description. Most metals' empty p shells aren't projected on, so their neighbours' counts and shares take in part of that weight."]}, "run_times": {"this_property": ["Our DFT code, r²SCAN+rVV10 single point with density of states (18 atoms, 48 k-points, 324-point k-mesh for the density of states): 58 s on 16 vCPUs (Intel Xeon)."]}}